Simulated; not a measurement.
{"film": "amorphous In–Ga–Zn oxide (In:Ga:Zn = 1:3:2)", "defect": "an oxygen vacancy", "method": "Plane-wave PAW DFT in VASP 6.6.1, with the potentials In_d, Ga_d_GW, Zn, O and H, at 450 eV, in a periodic amorphous cell of about 72 metal atoms, made self-consistent at the one k-point (¼, ¼, ¼). Each run begins with a rough one in PBEsol, which in a charged cell gives a BRMIX warning, as it starts from neutral atoms. Every run is a single point at a structure that r²SCAN relaxed in our DFT code, in a cell that a learned potential had quenched. A defect's structure is a minimum from a search about one site. It needn't be the lowest there, nor its charge the stable one. The cell has one defect for about 100 O, and a uniform background cancels any charge. Its O are matched to the perfect film's by the least movement, which also names any vacant site, and a distance from the defect is from the nearest of that site and its H. r²SCAN and LAK are meta-GGAs, and HSE06 is a screened hybrid. A hyperfine coupling, as ESR or ENDOR sees it, is between the cell's one unpaired electron and a nucleus, with the atoms at rest, scalar relativity and no spin–orbit coupling. It has an isotropic (Fermi contact) part and a dipolar one, and its principal values include both. The core's polarisation is included for O, and left out for the metals. The nuclear g-factors are 5.586 for ¹H, −0.758 for ¹⁷O, 1.231 for ¹¹⁵In, 1.344 for ⁶⁹Ga and 0.350 for ⁶⁷Zn, from PySCF's table. An atom's spin is that within its own sphere, so the atoms' spins add up to less than one, and H's small sphere holds only about 37% of a neutral H atom's. The spread is the share of the atoms over which the spin lies, by the participation ratio of their spins' sizes. The pattern's standard deviation is that in field of all the ESR lines together, resolved splittings included, from the couplings of all the cell's In, Ga and H, taken as those isotopes, over all directions, at a g of 2 and in a much greater field. It isn't one line's width, and where one nucleus gives most of it, ESR may see separate lines. In, Ga and Zn count as bonded to O within 2.65, 2.35 and 2.5 Å, and to H within 2.45, 2.2 and 2.25, and H to O within 1.3.", "film's_making": "The film is modelled by 8 cubic, periodic and stoichiometric cells of 168 atoms, with no surface and no hydrogen of their own. A learned potential cooled each from a melt, at 10 K/ps from 1,900 to 700 K, at no pressure. r²SCAN relaxed the cells to zero pressure, though a cube keeps a shear stress of about 1 GPa, and aged them: it put a vacancy (neutral, and +2) or a proton at each O, or a hydride beside each metal atom, relaxed, undid that and relaxed again, and kept any form that was over 0.04 eV lower with no O–O or metal–metal bond. A wider search can still find lower ones. A sputtered or ALD film isn't made so, and its structure may differ.", "known_errors": "Such a form is almost never the stable one, and many sites have none. Of about 2,100, 99% lay over the mean of the two neighbouring charges in HSE06, and a neutral H atom by 1.7 to 3.2 eV. In eight small radicals in r²SCAN, each element's largest principal values were on average within 3% of those of PySCF with all electrons. In another, whose spin lies in a p orbital of O, r²SCAN's isotropic part there was 50% too large, and HSE06's 4%. At a Zn with spin in its d shell, the core's term that is left out can exceed the isotropic coupling. In six defects' cells in r²SCAN, four k-points moved the largest isotropic coupling by at most 3%, though in three the gap closed, so a larger cell, which wasn't tried, might not hold the electron so. LAK's and HSE06's values are at r²SCAN's structure, and would differ at their own. No second code has repeated a film.", "lab_check": "Against the largest principal values at ten nuclei, of interstitial Zn in ZnSe, H in CaF₂, muonium in MgO and the radicals ZnH, GaO and InO, HSE06's median miss was 5%, with eight within 30%, which passes our bars of 15% and three quarters. r²SCAN's was 5%, and LAK's 6%. But the only Ga and In among them, in GaO and InO, were 46 and 68% too small in HSE06, 30 and 44% in r²SCAN, and 10 and 12% in LAK. We found no measured coupling of a vacancy, or in a film.", "series": "Hyperfine couplings: oxygen vacancies in amorphous In–Ga–Zn oxide (In:Ga:Zn = 1:3:2)", "cell": {"name": "cell 1, site 145", "atoms_with_no_defect": "In12 Ga36 Zn24 O96", "side_Å": 12.82, "film's_density_g/cm³": 5.48}, "charge": "+1", "metals_about_the_vacant_site_in_the_perfect_film": "Ga2Zn", "atoms_within_4_Å_of_the_defect_or_described_below,_by_their_numbers_in_this_cell,_xyz_in_Å": "the vacant site: 0.00 0.00 0.00; O 134: -1.20 0.79 -0.11; Zn 52: -1.33 -0.78 -1.30; O 126: 0.41 -0.19 2.05; Ga 43: -1.42 0.51 1.70; Ga 39: 2.02 -0.34 1.30; O 111: 2.77 0.80 0.14; Ga 19: -1.33 2.55 -0.70; O 143: 2.30 -1.97 0.51; O 121: -0.57 -2.81 -1.24; O 78: -2.00 -1.23 2.07; O 79: 0.28 3.04 -1.41; O 136: -1.19 -0.33 -3.16; In 7: 2.12 2.69 -0.36; O 129: -2.92 -1.83 -0.65; In 10: -0.25 -1.95 3.07; O 86: -1.29 1.63 3.16; In 3: 3.08 0.31 3.91; Ga 47: 2.19 3.51 5.88; Ga 44: 5.89 1.79 3.26; O 97: 2.60 -1.72 4.27", "about_this_form": ["A wider search in r²SCAN has since found a lower form at this site and charge."], "electrons": "one more than O²⁻, OH⁻, H⁻ and H₂ need", "spin's_spread": {"r²SCAN": 0.052, "LAK": 0.05, "HSE06": 0.046}, "atom_with_the_most_spin_in_its_sphere": {"r²SCAN": "In 3", "LAK": "In 3", "HSE06": "In 3"}, "nuclei,_which_are_any_H_and_the_atoms_with_the_most_spin_or_contact_density": [{"nucleus": "¹¹⁵In of atom 3", "neighbours": "O at 2.05, 2.11, 2.13 and 2.29 Å; nearest metal Ga at 2.90 Å", "from_the_defect_Å": 4.99, "in_the_perfect_film": "O at 2.06, 2.10, 2.12, 2.16 and 2.32 Å; nearest metal Zn at 2.96 Å", "moved_from_there_Å": 0.26, "spin_in_s,_p_and_d": {"r²SCAN": "0.078 0.044 0.015", "LAK": "0.081 0.049 0.013", "HSE06": "0.094 0.045 0.017"}, "isotropic_coupling_MHz": {"r²SCAN": 2488, "LAK": 2437, "HSE06": 2685}, "principal_values_MHz": {"r²SCAN": [2432, 2440, 2594], "LAK": [2375, 2381, 2555], "HSE06": [2623, 2629, 2803]}}, {"nucleus": "⁶⁹Ga of atom 39", "neighbours": "O at 1.79, 1.79 and 1.83 Å; nearest metal In at 2.90 Å", "from_the_defect_Å": 2.42, "in_the_perfect_film": "O at 1.80, 1.82, 1.83 and 1.84 Å; nearest metal Ga at 3.04 Å", "moved_from_there_Å": 0.74, "spin_in_s,_p_and_d": {"r²SCAN": "0.041 0.062 0.017", "LAK": "0.042 0.065 0.017", "HSE06": "0.041 0.065 0.018"}, "isotropic_coupling_MHz": {"r²SCAN": 774, "LAK": 792, "HSE06": 765}, "principal_values_MHz": {"r²SCAN": [725, 731, 865], "LAK": [738, 743, 895], "HSE06": [715, 720, 859]}}, {"nucleus": "¹⁷O of atom 97", "neighbours_(and_how_many_O_each_metal_has)": "Ga at 1.87 Å (4 O), Zn at 1.99 Å (5 O), In at 2.13 Å (4 O)", "from_the_defect_Å": 5.29, "in_the_perfect_film": "Ga at 1.87 Å (4 O), Zn at 2.00 Å (5 O), In at 2.12 Å (5 O)", "moved_from_there_Å": 0.14, "spin_in_s,_p_and_d": {"r²SCAN": "0.011 0.093 0.000", "LAK": "0.011 0.096 0.000", "HSE06": "0.012 0.095 0.000"}, "isotropic_coupling_MHz": {"r²SCAN": -98, "LAK": -101, "HSE06": -102}, "principal_values_MHz": {"r²SCAN": [-80, -81, -134], "LAK": [-84, -84, -135], "HSE06": [-83, -83, -140]}}, {"nucleus": "¹⁷O of atom 126", "neighbours_(and_how_many_O_each_metal_has)": "Ga at 1.79 Å (3 O), Ga at 1.99 Å (5 O), In at 2.14 Å (5 O)", "from_the_defect_Å": 2.1, "in_the_perfect_film": "Ga at 1.84 Å (4 O), In at 2.16 Å (5 O), In at 2.19 Å (5 O)", "moved_from_there_Å": 0.96, "spin_in_s,_p_and_d": {"r²SCAN": "0.008 0.066 0.000", "LAK": "0.008 0.070 0.000", "HSE06": "0.008 0.063 0.000"}, "isotropic_coupling_MHz": {"r²SCAN": -70, "LAK": -74, "HSE06": -70}, "principal_values_MHz": {"r²SCAN": [-57, -57, -97], "LAK": [-61, -62, -101], "HSE06": [-57, -58, -97]}}, {"nucleus": "⁶⁹Ga of atom 47", "neighbours": "O at 1.82, 1.85, 1.94 and 1.94 Å; nearest metal Zn at 2.94 Å", "from_the_defect_Å": 7.2, "in_the_perfect_film": "O at 1.82, 1.85, 1.93 and 1.94 Å; nearest metal Zn at 2.93 Å", "moved_from_there_Å": 0.04, "spin_in_s,_p_and_d": {"r²SCAN": "0.003 0.002 0.001", "LAK": "0.002 0.002 0.001", "HSE06": "0.002 0.002 0.000"}, "isotropic_coupling_MHz": {"r²SCAN": 50.5, "LAK": 41.7, "HSE06": 44.0}, "principal_values_MHz": {"r²SCAN": [48.8, 48.9, 53.9], "LAK": [39.9, 40.0, 45.2], "HSE06": [42.2, 42.3, 47.7]}}, {"nucleus": "⁶⁹Ga of atom 44", "neighbours": "O at 1.82, 1.84, 1.87 and 1.89 Å; nearest metal Zn at 2.96 Å", "from_the_defect_Å": 6.97, "in_the_perfect_film": "O at 1.84, 1.84, 1.86 and 1.89 Å; nearest metal Zn at 2.90 Å", "moved_from_there_Å": 0.14, "spin_in_s,_p_and_d": {"r²SCAN": "0.002 0.001 0.001", "LAK": "0.002 0.001 0.001", "HSE06": "0.002 0.002 0.001"}, "isotropic_coupling_MHz": {"r²SCAN": 43.7, "LAK": 37.4, "HSE06": 36.1}, "principal_values_MHz": {"r²SCAN": [41.5, 42.2, 47.5], "LAK": [35.0, 35.8, 41.3], "HSE06": [33.9, 34.4, 39.9]}}], "ESR_pattern's_standard_deviation_mT": {"whole": {"r²SCAN": 257.4, "LAK": 252.2, "HSE06": 277.4}, "without_the_nucleus_that_adds_most": {"r²SCAN": 31.7, "LAK": 32.1, "HSE06": 31.0}}, "run_times": ["r²SCAN single point with spin, and hyperfine couplings, in VASP (167 atoms): 2,044 s on 16 vCPUs (AMD EPYC).", "LAK single point with spin, and hyperfine couplings, in VASP (167 atoms): 2,155 s on 16 vCPUs (AMD EPYC).", "HSE06 single point with spin, and hyperfine couplings, in VASP (167 atoms): 3,700 s on 32 vCPUs (Intel Xeon)."]}